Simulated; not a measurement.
{"formula": "Mg2Pd2Pt4B", "space_group": "I4/mmm", "property": "Bader charges", "method": {"name": "r²SCAN, with Bader's analysis of the density", "program": "our DFT code", "known_error": "In our tests on over 100 crystals, our DFT code's and VASP's mean charges of an element differed by 0.01 e in the median, and by about 0.3 e at most, in perchlorates, where our DFT code's match a calculation with all the electrons."}, "notes": ["A Bader charge is not an oxidation state: in a salt it's usually smaller, and in an alloy it also counts how the atoms share the space.", "Our own script averages the atoms' charges, and gives any maximum of the density on a bond between two like atoms of a non-metal or metalloid to those atoms.", "Electrons between the atoms, as in an electride, count as an atom's unless the density has a maximum there.", "The values leave out spin–orbit coupling."], "structure": {"cell": {"a": 5.659, "c": 8.211}, "sites": [["Mg", "4d", 0, 0.5, 0.25], ["Pd", "4e", 0, 0, 0.2559], ["Pt", "8h", 0.2581, 0.2581, 0], ["B", "2a", 0, 0, 0]], "relaxed_in": "r²SCAN", "starting_structure": "a calculated one from the Alexandria database"}, "values": {"mean_charges_e": {"Mg": 1.65, "Pd": -0.36, "Pt": -0.76, "B": 0.48}, "mean_basin_volumes_Å3": {"Mg": 5.4, "Pd": 17.3, "Pt": 20.2, "B": 5.0}}, "ground_state": {"method": "r²SCAN", "program": "our DFT code", "energy_above_hull_meV_per_atom": 0, "magnetic_order": "none"}, "run_times": {"this_property": ["Our DFT code, r²SCAN single point with Bader charges (9 atoms, 9×9×9 k-mesh): 19 s on 4 vCPUs (AMD EPYC)."]}}